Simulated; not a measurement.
{"formula": "Fr2PuI6", "space_group": "Fm-3m", "property": "band gap", "method": {"name": "HSE06, without phonons or spin–orbit coupling", "program": "dft", "known_error": "We have no test on such magnets, and in our tests on four magnetic dioxides of actinides HSE06 missed the measured gap by 0.3 eV on average."}, "notes": ["Whether the gap is direct is judged in the zone of the magnetic cell, which is twice as large as the crystal's primitive cell and folds its bands.", "Spin–orbit coupling, which is left out, splits a partly filled f shell, and may change this gap markedly.", "The remaining notes are on the crystal's structure and ground state.", "Nearly all the compounds of Fr from which the hull is built are copies of like elements' compounds, so a missing competing phase is likelier than usual.", "A partly filled 5f shell has several states in r²SCAN, and a calculation can end in one that is up to 0.1 eV per atom above the lowest, with another gap and another ranking of the magnetic orders.", "r²SCAN puts the filled 5f levels of plutonium too high and the empty ones too low, so the real gap may be much wider than r²SCAN's, as it was by 1.5 to 2 eV in our tests of three dioxides.", "r²SCAN+rVV10 can choose the wrong magnetic order, or give one to a crystal that really has none."], "caution": "Some of these results are doubtful; see the notes after them.", "structure": {"cell": {"a": 11.83}, "sites": [["Fr", "8c", 0.25, 0.25, 0.25], ["Pu", "4a", 0, 0, 0], ["I", "24e", 0.2524, 0, 0]], "relaxed_in": "r²SCAN+rVV10", "starting_structure": "a guess, made by putting other elements into another crystal's structure, with its cell estimated from like compounds, by learned potentials and a fit to DFT's volumes"}, "values": {"band_gap_eV": 1.27, "gap_type": "indirect", "least_direct_gap_eV": 1.31, "band_gap_with_spin_orbit_eV": null}, "ground_state": {"method": "r²SCAN+rVV10", "program": "dft", "energy_above_hull_meV_per_atom": 0, "band_gap_eV": 0.61, "band_gap_with_spin_orbit_eV": 0.52, "magnetic_order": "antiferromagnetic"}, "notes_on_the_results": {"notes": ["HSE06's state is the lower of two that were found with the d or f orbitals filled differently, by 2 meV per atom.", "HSE06 with spin–orbit coupling isn't set up here for magnets. The change that the coupling makes in r²SCAN+rVV10 would leave a gap of 1.18 eV, but what it does to this partly filled shell there needn't hold in HSE06.", "The remaining notes are on the crystal's structure and ground state.", "The ground state's moments on plutonium are the spins alone, without the orbital moments that spin–orbit coupling brings. The real moments on plutonium, and their order, may be quite different, or they may vanish.", "In its magnetic order, a distortion strains the crystal by up to 0.7%, which is averaged out in the structure that is given.", "The ground state's band edges weren't searched for again with spin–orbit coupling, so its gap with that may be too wide."]}, "run_times": {"this_property": ["HSE06 single point with band energies, 2 runs (18 atoms, 4 k-points, bands at 3 k-points, spin-polarised): 7.4 to 11 min each on 32 vCPUs.", "PBEsol+U single point, 2 runs (18 atoms, 4 k-points, spin-polarised): 18 to 71 s each on 4 vCPUs (AMD EPYC).", "PBEsol+U single point (18 atoms, 4 k-points, spin-polarised): 89 s on 16 vCPUs (AMD EPYC).", "PBEsol+U search for the lowest filling of the orbitals (18 atoms, 4 k-points, spin-polarised, light settings): 18 min on 4 vCPUs (AMD EPYC).", "PBEsol+U single point, with its SCF unconverged, 2 runs (18 atoms, 4 k-points, spin-polarised): 1.7 to 3.0 min each on 4 vCPUs (AMD EPYC).", "Together these used 12 vCPU-hours."]}}